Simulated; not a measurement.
{"formula": "PaU2S6", "space_group": "Immm", "property": "Bader charges", "method": {"name": "r²SCAN, with Bader's analysis of the density", "program": "our DFT code", "known_error": "In our tests on over 100 crystals, our DFT code's and VASP's mean charges of an element differed by 0.01 e in the median, and by about 0.3 e at most, in perchlorates, where our DFT code's match a calculation with all the electrons."}, "notes": ["A Bader charge is not an oxidation state: in a salt it's usually smaller, and in an alloy it also counts how the atoms share the space.", "Our own script averages the atoms' charges, and gives any maximum of the density on a bond between two like atoms of a non-metal or metalloid to those atoms.", "Electrons between the atoms, as in an electride, count as an atom's unless the density has a maximum there.", "The values leave out spin–orbit coupling.", "The remaining notes are on the crystal's structure and ground state.", "Few compounds of Pa have been made, so a missing competing phase is likelier than usual.", "A partly filled 5f shell has several states in r²SCAN, and a calculation can end in one that is up to 0.1 eV per atom above the lowest, with another gap and another ranking of the magnetic orders.", "The ground state's moments on uranium are the spins alone, without the orbital moments that spin–orbit coupling brings. The real moments on uranium, and their order, may be quite different, or they may vanish.", "r²SCAN puts the filled 5f levels of protactinium and uranium too high and the empty ones too low, which can close a gap, and then makes its magnetic order unreliable.", "r²SCAN can give a metal moments that are too large, or that the real one lacks, and can choose the wrong order."], "values": {"mean_charges_e": {"Pa": 2.36, "U": 2.1, "S": -1.09}, "mean_basin_volumes_Å3": {"Pa": 18.6, "U": 19.7, "S": 25.2}}, "structure": {"cell": {"a": 4.588, "b": 6.555, "c": 13.898}, "sites": [["Pa", "2a", 0, 0, 0], ["U", "4i", 0, 0, 0.333], ["S", "4h", 0, 0.2578, 0.5], ["S", "8l", 0, 0.2467, 0.1629]], "relaxed_in": "r²SCAN", "starting_structure": "a calculated one from the Alexandria database"}, "ground_state": {"method": "r²SCAN", "program": "our DFT code", "energy_above_hull_meV_per_atom": 0, "magnetic_order": "ferromagnetic"}, "run_times": {"this_property": ["Our DFT code, r²SCAN single point with Bader charges (9 atoms, 576 k-points, spin-polarised): 1.7 min on 16 vCPUs (Intel Xeon)."]}}